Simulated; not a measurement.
{"formula": "Ca2LaRh9", "space_group": "R-3m", "property": "optical response and colour of a metal", "method": {"name": "r²SCAN", "program": "our DFT code", "known_error": "In our tests on 21 metals, its reflectance near 633 nm missed the measured one by 4 percentage points in the median, but by 19 to 28 in copper, TiN and AuAl₂, and in an earlier test by 38 in VN."}, "notes": ["The spectrum is that of independent particles, without local fields or spin–orbit coupling. The free electrons' damping isn't calculated, but taken as 0.1 eV. The transitions between bands are smeared by 0.1 eV, and their lifetimes, which would smooth peaks and dips, are left out.", "A reflectance is a flat surface's at normal incidence, and the colour is that of its mirror reflection in daylight. They and ε are means over polarisations. The film is free-standing and has that mean ε, and the sunlight is AM1.5G. The sphere is far smaller than the wavelength, and a value for a range is a mean over photon energy.", "r²SCAN misplaces the f levels of La, so the transitions from or to them are unreliable.", "The lowest plasmon is taken as the first energy at which ε₁ rises through zero with an ε₂ under 2, or under 5 if that zero is sharp. The strongest peak of energy loss can lie far higher. Over 8 eV ε₁ often grazes zero, so the plasmon can be many eV wide, and another zero could have counted. Its energy hasn't been tested against measurement."], "structure": {"cell": {"a": 5.28, "c": 26.071}, "sites": [["Ca", "6c", 0, 0, 0.1411], ["La", "3a", 0, 0, 0], ["Rh", "3b", 0, 0, 0.5], ["Rh", "6c", 0, 0, 0.3324], ["Rh", "18h", 0.1654, 0.8346, 0.4153]], "relaxed_in": "r²SCAN", "starting_structure": "a calculated one from the Alexandria database"}, "values": {"unscreened_plasma_energy_of_free_electrons_eV": 3.44, "least_unscreened_plasma_energy_over_polarisations_eV": 2.52, "polarisation_of_plasmon_and_onset": "across c", "lowest_plasmon_eV": 10.0, "interband_onset_eV": null, "reflectance_percent": {"450 nm": 63, "550 nm": 67, "633 nm": 68, "650 nm": 68}, "permittivity_at_633_nm": {"ε1": -13, "ε2": 28}, "interband_ε2": {"0.5 eV": 122, "0.75 eV": 72, "1 eV": 58, "1.25 eV": 44, "1.5 eV": 36, "2 eV": 27, "3 eV": 13, "5 eV": 6.9}, "plasmonic_quality_−ε1/ε2_at_633_nm": 0.46, "colour_CIELAB": {"L*": 86, "a*": -1, "b*": 3, "C*": 3}, "sunlight_absorbed_by_an_opaque_piece_percent": 31, "daylight_through_a_10_nm_film_percent": 17, "width_of_hyperbolic_range_eV": 0.0, "absorption_of_a_small_sphere_in_water_um2_per_um3": {"400 to 700 nm": 13, "700 to 1350 nm": 3.4}, "mean_interband_ε2_from_800_to_2500_nm": 60}, "ground_state": {"method": "r²SCAN", "program": "our DFT code", "energy_above_hull_meV_per_atom": 17, "magnetic_order": "none"}, "repeats": [{"of": "a metal's optical spectrum", "report": ["Where the record gives no value, any figure that this repeat has for it isn't a value either.", "Optical spectrum by independent particles, in VASP with r²SCAN, on the structure that r²SCAN relaxed in our DFT code, without local fields or spin–orbit coupling. It takes from our DFT code what the highest bands add to ε₁. The free electrons' damping isn't calculated, but taken as 0.1 eV. VASP smears the transitions by 0.25 eV, against 0.1 in our DFT code, so more of the lowest ones' absorption can show at 0.5 eV.", "The free electrons' plasma energy is 3.49 eV (3.8 across c and 2.8 along c). The plasmon is given for light polarised across c, where the crystal conducts best. With the other transitions, the lowest plasmon lies at 10.02 eV, where that polarisation's ε₁ rises through zero and ε₂, with the free electrons' part, is 0.81.", "The transitions between bands give a mean ε₂ of 141 at 0.5 eV, 59 at 1 eV, 27 at 2 eV, 13 at 3 eV and 6.9 at 5 eV. For light polarised across c, their ε₂ is already over 1 at 0.3 eV, the lowest energy that is looked at, so no onset is given. A clear window, in which it stays under 1 just above the plasmon, is looked for only where the plasmon lies under 5 eV.", "At 633 nm (1.96 eV) the mean ε is −12 + 28i, so that −ε₁/ε₂ is 0.44, and a flat surface reflects 67%, as a mean over polarisations. By axis it reflects 65% across c and 71% along c, a contrast of 6 points.", "It reflects 64% at 450 nm, 67% at 550 nm and 67% at 650 nm. In daylight that is a lightness L* of 85, with a* = −1 (red is positive and green negative) and b* = 3 (yellow is positive and blue negative), for a chroma of 3.", "An opaque piece absorbs 31% of sunlight (AM1.5G), and a free film 10 nm thick, with its ε averaged over directions, would pass 17% of daylight.", "A sphere of it in water, far smaller than the wavelength, has a cross-section for absorption, in μm² for each μm³, of 13 from 400 to 700 nm and 3.3 from 700 to 1350 nm, as means over photon energy. It has no strong, clear peak between 0.5 and 5 eV, but rises to 78 by 5 eV. The sphere's plasmon needs ε₁ near −3.5 and a small ε₂.", "From 800 to 2500 nm the transitions between bands give a mean ε₂ of 65. Within that range their ε₂ is 141 at 0.5 eV, 80 at 0.75 eV, 59 at 1 eV, 45 at 1.25 eV and 36 at 1.5 eV.", "From 0.3 eV, the lowest energy that is looked at, to 0.39 eV, ε₁ is negative for one polarisation and positive for another. But to count as hyperbolic it has to be larger in size than ε₂ in both, and no such range is 0.05 eV wide. Within that stretch it comes nearest at 0.30 eV, where ε is −63 + 274i across c and 45 + 285i along c.", "These values are from the mean of the spectra on several k-meshes, whose plasma energies are 3.4, 3.5 and 3.6 eV."]}], "notes_on_the_results": {"notes": ["The free electrons' plasma energy is 3.44 eV (3.8 across c and 2.5 along c). The plasmon is given for light polarised across c, where the crystal conducts best. With the transitions between bands, the lowest plasmon lies at 10.00 eV, where that polarisation's ε₁ rises through zero and ε₂, with the free electrons' part, is 0.76.", "For light polarised across c, the ε₂ of the transitions between bands is already over 1 at 0.3 eV, the lowest energy that is looked at, so no onset is given. A clear window, in which it stays under 1 just above the plasmon, is looked for only where the plasmon lies under 5 eV.", "At 633 nm, depending on the polarisation, it reflects 66% across c and 72% along c, a contrast of 6 points.", "The absorption of a small sphere of it in water has no strong, clear peak between 0.5 and 5 eV, but rises to 78 μm² per μm³ by 5 eV. The sphere's plasmon needs ε₁ near −3.5 and a small ε₂."]}, "run_times": {"this_property": ["Our DFT code, r²SCAN single point with independent-particle optics (12 atoms, 256 k-points, 223 bands, k·p interpolation between the k-points): 2.4 min on 4 vCPUs (AMD EPYC)."]}}